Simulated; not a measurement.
{"formula": "Y6Bi3Sb2Te", "space_group": "C2/m", "property": "plasma frequency and Fermi velocity", "method": {"name": "r²SCAN+rVV10", "program": "The DFT code and BoltzTraP2 26.3.1", "known_error": "In our tests on 28 metals, its plasma frequencies missed the measured ones by 13% in the median and were mostly too high, most of all in the magnets Fe and FeSn, at 1.7 and 2.6 times the measured."}, "notes": ["BoltzTraP2 interpolated the bands from 457 irreducible k-points. The sums over the Fermi surface are at 300 K, without spin–orbit coupling. The plasma frequency is Drude's, unscreened. All electrons are taken to have one mean free path λ, which isn't calculated. Correlations that make electrons heavier are left out."], "structure": {"cell": {"a": 19.205, "b": 4.409, "c": 8.81, "beta": 103.2}, "sites": [["Y", "4i", 0.1683, 0, 0.0804], ["Y", "4i", 0.1688, 0, 0.5884], ["Y", "4i", 0.4981, 0, 0.245], ["Bi", "2a", 0, 0, 0], ["Bi", "4i", 0.3352, 0, 0.6665], ["Sb", "4i", 0.3337, 0, 0.1678], ["Te", "2c", 0, 0, 0.5]], "relaxed_in": "r²SCAN+rVV10", "starting_structure": "a calculated one from the Alexandria database"}, "values": {"plasma_frequency_eV": 2.94, "rms_fermi_velocity_1e5_m_per_s": 7.07, "resistivity_times_mean_free_path_1e-16_ohm_m2": 41.4, "lowest_plasma_frequency_eV": 2.6, "highest_plasma_frequency_eV": 3.13, "resistivity_times_mean_free_path_along_best_axis_1e-16_ohm_m2": 37.1, "resistivity_times_mean_free_path_along_worst_axis_1e-16_ohm_m2": 50.7}, "ground_state": {"method": "r²SCAN+rVV10", "program": "dft", "energy_above_hull_meV_per_atom": 5, "magnetic_order": "none"}, "notes_on_the_results": {"notes": ["The plasma frequency is 3.13 eV along b, 3.06 at 5° from the normal to the ab plane and 2.60 at 5° from a, with a root mean square of 2.94. On their own k-mesh, these sums have 0.20 states per eV and atom at the Fermi level.", "The resistivity times λ is 37.1 × 10⁻¹⁶ Ω m² along b, 38.7 at 2° from the normal to the ab plane and 50.7 at 2° from a, with a harmonic mean of 41.4."]}, "run_times": {"this_property": ["r²SCAN+rVV10 single point with band energies, 5 runs (12 atoms, 144 k-points): from 16 s (bands at 69 k-points) to 45 s (bands at 320 k-points) on 16 vCPUs, summing to 2.7 min.", "BoltzTraP2, band interpolation and Boltzmann transport, 3 runs (12 atoms, 5 bands): from 3 s (69 irreducible k-points) to 5 s (457 irreducible k-points) on 4 vCPUs (AMD EPYC), summing to 12 s.", "Together these used 43 vCPU-minutes."]}}